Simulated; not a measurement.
{"formula": "Cu2GaCrO4", "space_group": "P-3m1", "property": "dielectric response", "method": {"name": "r²SCAN+U (U = 1 eV on Cr) finite displacements for the vibrations and the Born charges, by forces and Berry phases, and HSE06 perturbation theory for the electronic permittivity, at 0 K, in its magnetic order and averaged over that order's domains", "program": "dft", "known_error": "In our tests of this method on magnetic insulators in which HSE06 gave a value, most of them with a U, the electronic permittivity was typically 5% from the measured one (12 crystals, whose mean errors reached 10%), and the static one typically 7% (15, many measured at room temperature, whose mean errors reached 21%)."}, "notes": ["The indices and the reflectance, at normal incidence, hold well below the gap and above the vibrations, and the polarisability is by Clausius and Mossotti's relation. A single permittivity is a mean over directions, and the single index and the reflectance follow from the mean electronic permittivity. The principal indices are listed lowest first, and the birefringence is their spread.", "Tensors have x along a and y in the plane of a and b, and a Born tensor is that of the atom at its site's listed position, with a row for each direction of the field. An element's sites are numbered in the structure's order.", "The listed frequencies are harmonic, at Γ and transverse, with each degenerate set given once. Stability away from Γ wasn't calculated.", "The remaining notes are on the crystal's structure and ground state.", "In our tests on oxides, the gap in r²SCAN with a U missed measured ones by 0.5 eV on average, and was about as often too wide as too narrow.", "r²SCAN+U can choose the wrong magnetic order, or give one to a crystal that really has none."], "caution": "Some of these results are doubtful; see the notes after them.", "structure": {"cell": {"a": 2.969, "c": 11.415}, "sites": [["Cu", "2d", "1/3", "2/3", 0.2505], ["Ga", "1a", 0, 0, 0], ["Cr", "1b", 0, 0, 0.5], ["O", "2d", "1/3", "2/3", 0.0883], ["O", "2d", "1/3", "2/3", 0.4112]], "relaxed_in": "r²SCAN+U (U = 1 eV on Cr)", "starting_structure": "a calculated one from the Open Quantum Materials Database"}, "values": {"static_permittivity": 8.81, "electronic_permittivity": 5.2, "ionic_permittivity": 3.61, "refractive_index": 2.28, "principal_refractive_indices": [2.104, 2.364, 2.364], "birefringence": 0.26, "reflectance_below_the_gap": 0.152, "electronic_polarisability_Å3_per_formula_unit": 12.1, "static_permittivity_tensor": [[10.1, 0, 0], [0, 10.1, 0], [0, 0, 6.33]], "electronic_permittivity_tensor": [[5.59, 0, 0], [0, 5.59, 0], [0, 0, 4.43]], "born_charges_e": [{"site": "Cu", "mean": 0.94, "tensor": [[0.64, 0, 0], [0, 0.64, 0], [0, 0, 1.54]]}, {"site": "Ga", "mean": 3.34, "tensor": [[3.42, 0, 0], [0, 3.42, 0], [0, 0, 3.16]]}, {"site": "Cr", "mean": 3.03, "tensor": [[3.65, 0, 0], [0, 3.65, 0], [0, 0, 1.79]]}, {"site": "O1", "mean": -2.19, "tensor": [[-2.04, 0, 0], [0, -2.04, 0], [0, 0, -2.47]]}, {"site": "O2", "mean": -1.93, "tensor": [[-2.13, 0, 0], [0, -2.13, 0], [0, 0, -1.54]]}], "infrared_active_frequencies_cm-1": [56, 139, 245, 367, 376, 501, 646, 726], "permittivity_that_each_adds": [0.0, 0.0, 0.01, 0.04, 1.58, 1.4, 0.58, 0.01], "other_optical_frequencies_cm-1": [108, 253, 380, 467, 712, 758], "highest_polar_longitudinal_frequency_cm-1": 771}, "ground_state": {"method": "r²SCAN+U", "program": "dft", "energy_above_hull_meV_per_atom": 0, "magnetic_order": "antiferromagnetic"}, "notes_on_the_results": {"notes": ["Those differ slightly, which adds to the error of any difference between the runs, and can by itself fail a check.", "Perturbation theory here doesn't take r²SCAN with spin, so the electronic permittivity is HSE06's, on the same structure. The field's k-mesh was a little too coarse. So HSE06's response is corrected by half of the change that PBEsol+U shows from that mesh to a converged one, since HSE06's electronic permittivity changed by about that share in our tests. Uncorrected, the mean electronic permittivity is 5.12.", "Of the 3.61 that the ions add to the mean permittivity, 1.58 comes from the vibration at 376 cm⁻¹ (kinetic energy 73% O and 25% Ga), 1.40 from that at 501 cm⁻¹ (66% O and 34% Cr) and 0.58 from that at 646 cm⁻¹ (81% O and 11% Cu). The polar vibrations' mean frequency, weighted by what each adds and taken over inverse squares, is 444 cm⁻¹.", "The lowest optical vibration's kinetic energy is 36% Ga, 32% O and 32% Cr, and the highest one's 89% O and 11% Cu.", "The structure's symmetry forbids piezoelectricity.", "For comparison, the crystal was relaxed again and calculated wholly in PBEsol, with a U of 2.8 eV on Cr. Its volume there is 0.4% smaller. Its gap on the k-mesh is then 1.37 eV. That gives a mean electronic permittivity of 6.80 and a static one of 10.4, with the lowest vibration at 55 cm⁻¹. That relaxation, and any run in PBEsol with phonons or Berry phases, count in this record's times, but not in its values.", "The remaining notes are on the crystal's structure and ground state.", "In its magnetic order, a distortion shifts atoms by up to 0.01 Å, which is averaged out in the structure that is given."]}, "run_times": {"this_property": ["r²SCAN+U finite-difference Γ-point phonons with their ground state (32 atoms, 48 k-points, spin-polarised): 12 min on 16 vCPUs (AMD EPYC).", "r²SCAN+U single point with Berry-phase polarisation, 25 runs (32 atoms, 150 k-points, spin-polarised): 41 s to 3.0 min each on 16 vCPUs, summing to 56 min.", "HSE06 single point (32 atoms, 12 k-points, spin-polarised): 48 s on 16 vCPUs (AMD EPYC).", "HSE06 DFPT permittivity and Born charges with their ground state (32 atoms, 12 k-points, spin-polarised): 77 min on 32 vCPUs (Intel Xeon).", "PBEsol+U single point (32 atoms, 35 k-points, spin-polarised): 23 s on 4 vCPUs (AMD EPYC).", "PBEsol+U single point, 2 runs (32 atoms, 120 k-points, spin-polarised): 22 to 26 s each on 16 vCPUs (AMD EPYC).", "PBEsol+U single point with band energies, 4 runs (32 atoms, 120 k-points, spin-polarised): from 33 s (bands at 53 k-points) to 54 s (bands at 74 k-points) on 16 vCPUs (AMD EPYC), summing to 2.9 min.", "PBEsol+U DFPT permittivity and Born charges with their ground state (32 atoms, 12 k-points, spin-polarised): 3.4 min on 16 vCPUs (AMD EPYC).", "PBEsol+U DFPT permittivity and Born charges with their ground state (32 atoms, 64 k-points, further k-points of its own for the field's response, spin-polarised): 4.7 min on 16 vCPUs (AMD EPYC).", "PBEsol+U relaxation (32 atoms, 35 k-points, spin-polarised, 6 steps): 22 s on 16 vCPUs (AMD EPYC).", "PBEsol+U DFPT Γ-point phonons, permittivity and Born charges with their ground state (32 atoms, 64 k-points, further k-points of its own for the field's response, spin-polarised): 11 min on 16 vCPUs (Intel Xeon).", "Together these used 66 vCPU-hours."]}}